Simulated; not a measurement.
{"formula": "FeRh4Ir", "space_group": "Pmmm", "property": "magnetic moments under pressure", "method": {"name": "r²SCAN, from cells of slightly less and more volume with the shape and atoms relaxed, at 0 K", "program": "dft", "known_error": "In our tests of r²SCAN on three strongly magnetic metals, the net moment's fall with pressure was within 12% of the measured one in two of them, but three times too small in YFe₂, and in 29 crystals whose d ln m/d ln V was 1 or more, another meta-GGA found no magnetic order in half, and typically differed by a factor of two in the rest."}, "notes": ["The values leave out spin–orbit coupling.", "The remaining notes are on the crystal's structure and ground state.", "r²SCAN puts the magnetic metals Cr, Fe and Co too low in energy beside many of their compounds, so one that has been made can seem unstable, most of all where that element is among its competing phases.", "r²SCAN can give a metal moments that are too large, or that the real one lacks, and can choose the wrong order."], "structure": {"cell": {"a": 2.691, "b": 3.764, "c": 8.08}, "sites": [["Fe", "1a", 0, 0, 0], ["Rh", "2q", 0, 0, 0.3314], ["Rh", "2t", 0.5, 0.5, 0.1627], ["Ir", "1h", 0.5, 0.5, 0.5]], "relaxed_in": "r²SCAN", "starting_structure": "a calculated one from the Alexandria database"}, "values": {"log_moment_slope_with_log_volume": 1.71, "hydrostatic_bulk_modulus_GPa": 265}, "ground_state": {"method": "r²SCAN", "program": "dft", "energy_above_hull_meV_per_atom": 60, "magnetic_order": "antiferromagnetic"}, "notes_on_the_results": {"notes": ["With 2% less and more volume (steps of 0.02 in ln V), and the shape and atoms relaxed, in the same magnetic order, the pressure changes by +5.57 and −5.03 GPa, which is a bulk modulus of 265 GPa. Each 1% of volume changes a by 0.34%, b by 0.31% and c by 0.35%.", "The integral of the spin density's size, which is 0.73 μB per atom, changes by −3.28% when squeezed and by +3.56% when stretched, so d ln m/d ln V is 1.71."]}, "run_times": {"this_property": ["r²SCAN relaxation in a fixed cell, 8 runs (12 atoms, 504 k-points, spin-polarised): from 16 s (1 step) to 1.7 min (3 steps) on 16 vCPUs, summing to 6.7 min."]}}